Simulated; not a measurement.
{"fragment": "Mo(acac)3", "formula": "MoC15H21O6", "covered_by": "H*, 16 in the cell, or 9.1 a nm²", "abbreviations": {"acac": "acetylacetonate, C5H7O2"}, "face": "Mo(110)", "about": "Part of a network of reactions for the thermal atomic layer deposition of Mo on itself. The slab was cut from the crystal at rev-vdW-DF2's lattice (a = 3.149 Å), and is 6.7 Å thick, with its lowest 50% of atoms held. In rev-vdW-DF2's tests of this slab with Cl, CO and an adatom, a finer k-mesh than the energies' moved an energy of adsorption by up to 0.03 eV (1.5%), a wider cell (where the site was the same) by 0.02 eV (0.8%), and more held layers by 0.02 eV (0.9%), where the percentages are of those energies' mean size. ", "method": "Plane-wave PAW DFT in our DFT code. rev-vdW-DF2 made the structures and vibrations, from starts that learned potentials proposed, and r²SCAN+rVV10, optB88-vdW and RPBE are single points on those structures. optB88-vdW is close kin to rev-vdW-DF2, so their agreement shows little. RPBE has no dispersion, so it binds large fragments too weakly, to the slab and to each other. A star marks what is adsorbed. Energies are electronic, with no zero-point energy unless they say so. PET-MAD ran with D3 dispersion. The slab is Mo100, with its lowest 50 atoms held, in a cell of 1.75 nm² by 27.5 Å, with a dipole correction. Its k-mesh is 2×2 shifted for structures and 3×3 for energies, which are extrapolated from a Gaussian smearing of 0.2 eV. Each energy had a search for lower electronic states. rev-vdW-DF2's also tested for a magnet, and the other methods have spin only where it found one. In a bond or a structure the slab's atoms are marked (s) and the layer's (l), and z is from the slab's highest atom under the layer alone. Atoms count as bonded within 1.22 times the sum of their covalent radii plus 0.1 Å, and hollows of different stacking aren't told apart. Wavenumbers are with the slab held still, so by the reduced mass the stretch of a bond to one of its atoms is too low, by up to about half where that atom is much the lighter. The layer is held still too, so the stretch of a heavy atom's bond to one of its light atoms can be several times too low. The layer's copies are spectators, and whatever the equation names is added to them. Every structure has that same count, which stay whole on the slab but are arranged anew, and its energy is taken against the layer alone, as its own search arranged it, which needn't be the lowest way. What is added can squeeze the spectators into the rest of a small cell, which can cost more than on a wide face at this coverage. Only a metal atom that is added, bare or in a complex, may bond to spectators, and not if one of its ligands is their like. Any other bond to one counts as another species, and so as another step. Whether such a layer would form, or last at a process's temperature, isn't tested here.", "the_layer_alone_in_rev-vdW-DF2": {"copies_by_their_bonds": {"H to 3 Mo": 16}}, "known_errors": ["Against 9 binding energies of H, O and small molecules on Ru, Rh and Ir, derived from measurements, the mean absolute error was 0.33 eV (29% of the mean size) in rev-vdW-DF2, 0.49 (43%) in r²SCAN+rVV10, 0.33 (29%) in optB88-vdW and 0.29 (25%) in RPBE. In rev-vdW-DF2, all of them were too strong. RPBE's error is mostly that of NH₃ and two alkanes, which it binds too weakly or not at all. In rev-vdW-DF2, 7 differences between them of over 0.2 eV (0.61 on average) were 25% off, and 100% had the right sign. So rev-vdW-DF2 missed our pass mark (0.2 eV and 25%, with differences under 50% off and 85% right in sign). Trends between faces are barely tested. No measured case had a halogen, a precursor or a large ligand, or was on Mo or a compound.", "In all 26 whole reactions that were checked against tabulated enthalpies (of metal halides, carbonyls and RuO₄), all four methods put the way from the gaseous precursor to the film too far uphill, by a mean 1.6 to 1.9 eV a molecule (47% to 57% of the mean size). Their spread doesn't show this error, and how it's shared among the steps is unknown.", "That check is of clean faces. Among spectators only two values were checked, water's binding among O on Ru and CO's barrier to burning among O on Rh (with 0.44 of a layer, against the measured 0.5), and the mean absolute error was 0.18 eV (20% of the mean size) in rev-vdW-DF2, 0.33 (37%) in r²SCAN+rVV10, 0.18 (21%) in optB88-vdW and 0.27 (30%) in RPBE. These are too few for a pass.", "A lower arrangement may exist. A fragment that is no step's reactant has seldom had such a start.", "Of 161 random states and tops on covered faces, a search twice as long from another seed found one lower by over 0.1 eV for 29 (18%), by 1.12 eV at most, and only a higher one for 25. It found one for 1 of the 2 that had none.", "In 14 random cases with no spin in the narrower cells, VASP's r²SCAN+rVV10 gave the saddles' heights over their two ends within 0.008 eV of this program's on average (1.0% of their mean size), and 0.04 eV at worst."], "search": "The learned potential PET-MAD relaxed 56 starts, and then 32 changes to the lowest. The starts brought the free molecule down onto the layer or into a hole in it, or took its poses from the clean face, so a lower form may lie behind a barrier. Some were set aside, as it broke up (1 start). Another learned potential relaxed the lowest again. DFT relaxed 4 of the proposed structures.", "reaction": "Mo(acac)3(g) → Mo(acac)3*", "its_energy_eV": {"covered": {"rev-vdW-DF2": -5.48, "r²SCAN+rVV10": -5.7, "optB88-vdW": -5.32, "RPBE": -0.61, "range": "5.09 eV, 119% of their mean size (0.38 eV without RPBE)", "signs": "agree"}, "clean": {"rev-vdW-DF2": -6.83, "r²SCAN+rVV10": -7.29, "optB88-vdW": -6.5, "RPBE": -1.99}}, "rise_from_the_clean_face_eV": {"rev-vdW-DF2": 1.35, "r²SCAN+rVV10": 1.59, "optB88-vdW": 1.19, "RPBE": 1.38, "range": "0.40 eV, 29% of their mean size (0.40 eV without RPBE)", "signs": "agree"}, "entrance": "PET-MAD pressed the molecule through the layer onto the slab and lifted it off in several ways, and DFT relaxed only the highest point of the lowest one or two, with the height of its centre held and springs that keep its bonds from stretching far, which can raise it. A point whose layer then moved by over 0.8 Å is passed over, so the easiest way in may be lower. It lay 3.5 Å from the slab, and at -0.72 eV against the free molecule in rev-vdW-DF2. So no clear barrier over the gas was seen, but the potential may hide one further in.", "in_rev-vdW-DF2": {"bonded": "Mo to 4 Mo; C to 2 Mo (×2); O to 2 Mo; C to 1 Mo (×4); O to 1 Mo (×4)", "bonded_on_the_clean_face": "Mo to 4 Mo; H to 1 Mo (×3); C to 2 Mo; O to 1 Mo (×5); C to 1 Mo (×5); C to 3 Mo (×2)", "bonds_to_the_slab_Å": {"Mo1–Mo(s)": [2.63, 2.63, 2.93, 3.0], "C6–Mo(s)": [2.56, 2.57], "O7–Mo(s)": [2.08, 2.35], "C8–Mo(s)": [2.31], "C10–Mo(s)": [2.65], "O15–Mo(s)": [2.15], "O29–Mo(s)": [2.26], "C34–Mo(s)": [2.54], "O35–Mo(s)": [2.14], "C36–Mo(s)": [2.36], "C38–Mo(s)": [2.54, 2.68], "O43–Mo(s)": [2.09]}, "own_bonds_Å": {"C2–C6": 1.53, "C6–O7": 1.4, "C6–C8": 1.45, "C8–C10": 1.42, "C10–C11": 1.51, "Mo1–O15": 2.16, "C10–O15": 1.37, "C16–C20": 1.5, "Mo1–O21": 2.1, "C20–O21": 1.28, "C20–C22": 1.41, "C22–C24": 1.4, "C24–C25": 1.49, "Mo1–O29": 2.07, "C24–O29": 1.31, "C30–C34": 1.51, "Mo1–O35": 2.07, "C34–O35": 1.38, "C34–C36": 1.41, "C36–C38": 1.45, "C38–C39": 1.52, "Mo1–O43": 2.07, "C38–O43": 1.39}, "bader_charge_e": -2.25, "bader_charges_e": {"Mo1": 1.38, "C2": 0.01, "C6": 0.31, "O7": -1.07, "C8": -0.17, "C10": 0.44, "C11": 0.02, "O15": -1.13, "C16": 0.02, "C20": 0.75, "O21": -1.14, "C22": -0.04, "C24": 0.65, "C25": 0.01, "O29": -1.16, "C30": 0.03, "C34": 0.4, "O35": -1.11, "C36": -0.16, "C38": 0.31, "C39": 0.02, "O43": -1.09}, "work_function_eV": {"the_layer_alone": 4.84, "with_it": 3.56}, "wavenumbers_cm-1": "32 55 70 71 92 94 107 117 138 144 149 154 154 160 168 179 190 195 215 216 232 236 243 247 247 251 253 264 270 277 282 288 296 302 326 372 389 393 428 429 434 444 452 472 510 516 541 549 563 572 609 625 633 651 768 774 779 818 829 842 848 920 938 941 951 978 988 993 996 1002 1005 1006 1009 1010 1012 1047 1052 1141 1148 1186 1208 1216 1262 1274 1286 1336 1341 1342 1347 1348 1350 1352 1398 1401 1406 1407 1413 1417 1420 1420 1422 1423 1428 1428 1443 1463 1477 1526 2895 2895 2896 2901 2912 2939 2947 2951 2984 2987 3000 3000 3034 3035 3038 3039 3043 3047 3065 3067 3110", "to_the_nearest_spectators_Å": ["H33–H(l) 2.16", "O43–H(l) 2.34", "H40–H(l) 2.36"], "structure_Å": "Mo1 0.00 0.00 2.01; C2 5.47 3.64 2.84; H3 5.58 3.04 3.77; H4 5.21 4.67 3.10; H5 6.46 3.64 2.36; C6 4.39 2.96 2.00; O7 4.73 1.63 1.74; C8 3.04 3.34 2.41; H9 3.01 4.28 2.96; C10 1.77 2.71 2.32; C11 0.67 3.27 3.19; H12 -0.33 2.98 2.84; H13 0.79 2.85 4.21; H14 0.73 4.36 3.25; O15 1.67 1.37 2.04; C16 0.31 -0.12 6.41; H17 -0.75 -0.34 6.62; H18 0.45 0.96 6.57; H19 0.94 -0.67 7.12; C20 0.62 -0.45 4.98; O21 -0.11 0.15 4.10; C22 1.63 -1.38 4.68; H23 2.14 -1.83 5.52; C24 2.05 -1.81 3.42; C25 3.10 -2.86 3.29; H26 3.46 -3.19 4.27; H27 2.68 -3.73 2.75; H28 3.95 -2.50 2.69; O29 1.55 -1.34 2.29; C30 -2.86 -3.07 3.12; H31 -2.49 -2.89 4.15; H32 -3.94 -3.25 3.15; H33 -2.36 -3.97 2.74; C34 -2.53 -1.85 2.30; O35 -1.17 -1.70 2.10; C36 -3.40 -0.74 2.35; H37 -4.37 -0.93 2.82; C38 -3.10 0.66 2.15; C39 -3.92 1.61 3.02; H40 -4.99 1.37 2.98; H41 -3.56 1.49 4.06; H42 -3.77 2.66 2.72; O43 -1.77 1.08 2.14; Mo(s) -0.93 -1.41 0.00; Mo(s) -1.78 1.25 0.06; Mo(s) 1.79 -1.39 0.05; Mo(s) 1.02 1.33 -0.01; Mo(s) 2.82 3.83 0.16; Mo(s) 5.53 3.85 -0.11; Mo(s) 3.72 1.26 -0.05; Mo(s) 6.36 1.19 0.10; Mo(s) -3.63 -1.32 0.07; Mo(s) -4.48 1.29 -0.06; H(l) -1.42 -4.83 1.00; H(l) -1.32 3.05 0.97; H(l) -5.85 2.26 0.98"}, "run_times": ["a search for a fragment's layers with the learned potential PET-MAD (142 atoms): 2,122 s on 16 vCPUs (AMD EPYC).", "anneals by molecular dynamics, and relaxations with a learned potential, and not DFT (116 atoms): 119 s on one shared H100.", "relaxations with a learned potential, and not DFT, 2 runs (116 to 159 atoms): 1 to 2 s each on one shared H100.", "rev-vdW-DF2 relaxation of a slab in our DFT code, 8 runs (116 to 159 atoms): 77 to 1,746 s each on 16 vCPUs (AMD EPYC, Intel Xeon).", "rev-vdW-DF2 single point on a slab in our DFT code, with a search for lower electronic states, 3 runs (116 atoms): 53 to 385 s each on 16 vCPUs (AMD EPYC, Intel Xeon).", "a search for a fragment's poses with the learned potential PET-MAD (143 atoms): 2,936 s on 16 vCPUs (AMD EPYC).", "a search for a fragment's poses among spectators with the learned potential PET-MAD (159 atoms): 2,736 s on 16 vCPUs (AMD EPYC).", "a run of our DFT code that needed more memory, 3 runs (116 to 159 atoms): 237 to 861 s each on 16 vCPUs (AMD EPYC, Intel Xeon).", "rev-vdW-DF2 single point on a slab in our DFT code, with a search for lower electronic states, 4 runs (116 to 159 atoms): 285 to 768 s each on 32 vCPUs (AMD EPYC).", "r²SCAN+rVV10 single point on a slab in our DFT code, with a search for lower electronic states, 3 runs (116 to 159 atoms): 352 to 1,004 s each on 16 vCPUs (AMD EPYC, Intel Xeon).", "optB88-vdW single point on a slab in our DFT code, with a search for lower electronic states, 3 runs (116 to 159 atoms): 93 to 155 s each on 16 vCPUs (AMD EPYC).", "RPBE single point on a slab in our DFT code, with a search for lower electronic states, 3 runs (116 to 159 atoms): 80 to 105 s each on 16 vCPUs (AMD EPYC).", "rev-vdW-DF2 force constants of an adsorbate by finite differences in our DFT code, 8 runs (159 atoms): 1,476 to 4,910 s each on 16 vCPUs (AMD EPYC, Intel Xeon).", "rev-vdW-DF2 relaxation with a molecule's height held in our DFT code, with the learned potential PET-MAD choosing the steps, 2 runs (159 atoms): 1,482 to 1,906 s each on 16 vCPUs (AMD EPYC).", "r²SCAN+rVV10 single point on a slab in our DFT code, with a search for lower electronic states (159 atoms): 414 s on 32 vCPUs (AMD EPYC).", "optB88-vdW single point on a slab in our DFT code, with a search for lower electronic states (159 atoms): 399 s on 32 vCPUs (Intel Xeon).", "RPBE single point on a slab in our DFT code, with a search for lower electronic states (159 atoms): 204 s on 32 vCPUs (AMD EPYC)."]}